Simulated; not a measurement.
{"formula": "Ag2InF6", "space_group": "P4_2/mnm", "property": "band gap", "method": {"name": "HSE06, without phonons or spin–orbit coupling", "program": "dft", "known_error": "In our tests HSE06 and r²SCAN disagreed on which magnets are half-metals, as on Co₂MnSi and Co₂FeSi, and we have no test of one spin's gap against measurement."}, "notes": ["HSE06 exaggerates a metal's splitting of the spins, and can make a half-metal of one that really has no such gap, or no moments.", "The calculation keeps the crystal's symmetry, so it could miss a gap that needs orbitals or charges to order, or atoms to pair.", "The remaining notes are on the crystal's structure and ground state.", "Without a U, r²SCAN can turn an insulating oxide or halide with moments into a metal.", "r²SCAN can give a metal moments that are too large, or that the real one lacks, and can choose the wrong order."], "structure": {"cell": {"a": 5.043, "c": 10.711}, "sites": [["Ag", "4e", 0, 0, 0.3343], ["In", "2a", 0, 0, 0], ["F", "4f", 0.2874, 0.2874, 0], ["F", "8j", 0.308, 0.308, 0.3498]], "relaxed_in": "r²SCAN", "starting_structure": "a calculated one from the Alexandria database"}, "values": {"band_gap_eV": 0.0, "gap_of_one_spin_eV": 4.11, "sizes_of_the_largest_moments_within_atomic_spheres_μB": {"Ag": 0.35}}, "ground_state": {"method": "r²SCAN", "program": "dft", "energy_above_hull_meV_per_atom": 27, "band_gap_eV": 0.0, "magnetic_order": "ferromagnetic"}, "notes_on_the_results": {"notes": ["It is a half-metal in HSE06: the majority spin has a gap of 4.11 eV, with the Fermi level about 1.4 eV above the gap's lower edge.", "In r²SCAN it is a half-metal too."]}, "run_times": {"this_property": ["HSE06 single point with band energies (18 atoms, 64 k-points, bands at 2 k-points, spin-polarised): 3.2 min on 16 vCPUs (AMD EPYC).", "HSE06 single point with band energies (18 atoms, 64 k-points, bands at 2 k-points, spin-polarised): 2.5 min on 32 vCPUs (AMD EPYC).", "PBEsol+U single point, 2 runs (18 atoms, 8 k-points, spin-polarised): 7 to 8 s each on 4 vCPUs (Intel Xeon 6975P-C).", "PBEsol+U search for the lowest filling of the orbitals (18 atoms, 8 k-points, spin-polarised, light settings): 17 s on 4 vCPUs (AMD EPYC 9R45).", "Together these used 2.2 vCPU-hours."]}}